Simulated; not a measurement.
{"formula": "Na3ScAs2Se6", "space_group": "C2/m", "property": "relaxed structure and formation energy", "method": {"name": "r²SCAN", "program": "dft", "known_error": "On compounds other than oxides and halides in our tests, it missed measured formation enthalpies by 0.06 eV per atom and volumes by 1.6% on average. Its competing phases and elements may have used any of our builds. Put on one zero, their energies agreed within 0.13 meV per atom in nine of ten, but about one magnetic run in fifty ended in another state."}, "notes": ["A learned potential took the relaxation's first steps, and DFT finished it. No distortion of lower symmetry was looked for, except any that an order of spins or orbitals brings, so the crystal may be unstable against one.", "The hull is built from a list of measured and predicted phases of these elements, in the same method. Most of those were relaxed by a learned potential and then loosely by DFT, which in a few left the potential's cell as it was.", "In our tests the cohesive energies of 22 transition metals missed by 0.4 eV per atom on average, and a compound carries its elements' errors in proportion.", "A label such as Na1 counts that element's sites, in the structure's order.", "Our list of phases has no other structure of this formula, so none was compared.", "The gap in r²SCAN is typically 20 to 30% too narrow, by our tests."], "structure": {"cell": {"a": 6.809, "b": 11.799, "c": 7.251, "beta": 108.24}, "sites": [["Na", "2a", 0, 0, 0], ["Na", "4g", 0, 0.3307, 0], ["Sc", "2d", 0, 0.5, 0.5], ["As", "4h", 0, 0.1667, 0.5], ["Se", "4i", 0.2384, 0, 0.7182], ["Se", "8j", 0.2394, 0.3327, 0.7165]], "relaxed_in": "r²SCAN", "before_relaxation": {"source": "a calculated one from the Alexandria database", "space_group": "C2/m", "cell": {"a": 6.856, "b": 11.876, "c": 7.328, "beta": 108.16}, "sites": [["Na", "2a", 0, 0, 0], ["Na", "4g", 0, 0.3301, 0], ["Sc", "2d", 0, 0.5, 0.5], ["As", "4h", 0, 0.1664, 0.5], ["Se", "4i", 0.2378, 0, 0.7163], ["Se", "8j", 0.2386, 0.3329, 0.7148]]}}, "values": {"formation_energy_eV_per_atom": -0.996, "energy_above_hull_meV_per_atom": 54, "cohesive_energy_eV_per_atom": 3.34, "band_gap_eV": 1.76, "gap_is_direct": false, "least_direct_gap_eV": 1.98, "density_g_per_cm3": 4.43, "volume_Å3_per_atom": 23.05, "magnetic_order": "none", "dimensions_of_bonding": 3, "is_polar": false, "nearest_neighbours_Å": {"As–Se": 2.71, "Sc–Se": 2.72, "Na–Se": 2.97}, "neighbours": {"Na1": "6 Se (2 at 2.98 and 4 at 3.00 Å) [NaSe₆ octahedron, angles 82 to 98°]", "Na2": "6 Se (2 at 2.97, 2 at 3.00 and 2 at 3.01 Å) [NaSe₆ octahedron, angles 82 to 99°]", "Sc": "6 Se (4 at 2.72 and 2 at 2.73 Å) [ScSe₆ octahedron]", "As": "6 Se (4 at 2.71 and 2 at 2.72 Å) [AsSe₆ octahedron]", "Se1": "2 As at 2.72 Å, 1 Sc at 2.73 Å and 3 Na (1 at 2.98 and 2 at 3.01 Å)", "Se2": "2 As at 2.71 Å, 1 Sc at 2.72 Å and 3 Na (1 at 2.97 and 2 at 3.00 Å)"}, "shortest_distances_of_other_pairs_Å": {"Na–Na": 3.9}, "lowest_mixture_of_other_formulas": [{"formula": "NaAsSe2", "space_group": "Cc", "share_of_atoms": 0.667, "formation_energy_eV_per_atom": -0.653, "structure_is_by_analogy": true}, {"formula": "NaScSe2", "space_group": "R-3m", "share_of_atoms": 0.333, "formation_energy_eV_per_atom": -1.843, "structure_is_by_analogy": true}], "energy_above_that_mixture_meV_per_atom": 54}, "notes_on_the_results": {"notes": ["Through its 6 Se, each Na shares edges with 6 Na, 2 Sc and 4 As, and corners with 2 Sc and 4 As. Through its 6 Se, Sc shares edges with 6 Na and 6 As, and corners with 6 Na. Through its 6 Se, As shares edges with 6 Na, 3 Sc and 3 As, and corners with 6 Na.", "The formation energy is relative to bcc Na, hcp Sc (ferromagnetic in r²SCAN, unlike the real metal; the moments lower that metal by about 40 meV per Sc atom), black As (not its usual form) and trigonal Se.", "No moments survive from a start with parallel spins.", "The band gap is indirect, from the zone-boundary point k = (0, 1, 0) to the zone-boundary point k = (0, 0, 0.5). The least direct gap lies at the zone-boundary point k = (0, 1, 0). Here k is in the reciprocal axes of the conventional cell."]}, "run_times": {"relaxation_and_ground_state": ["The learned potential PET-MAD, first guess at the structure, which DFT may not use (12 atoms): 15 s on 4 vCPUs (AMD EPYC).", "r²SCAN single point (12 atoms, 32 k-points, spin-polarised): 19 s on 4 vCPUs (Intel Xeon).", "r²SCAN single point (12 atoms, 180 k-points): 7 s on 16 vCPUs (Intel Xeon).", "r²SCAN relaxation (12 atoms, 32 k-points, 5 steps): 25 s on 4 vCPUs (Intel Xeon).", "r²SCAN single point with band energies, 2 runs (12 atoms, 36 k-points): 9 s (bands at 65 k-points) and 9 s (bands at 67 k-points) on 16 vCPUs (Intel Xeon).", "r²SCAN single point with band energies (12 atoms, 36 k-points, bands at 15 k-points): 11 s on 4 vCPUs (Intel Xeon).", "Together these used 11 vCPU-minutes."]}}